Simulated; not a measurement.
{"formula": "CaCuPuS3", "space_group": "Cmcm", "property": "orbital make-up of the electronic states", "method": {"name": "r²SCAN, with Löwdin's projections of the states", "program": "our DFT code", "known_error": "In our tests on 61 crystals, our DFT code and VASP agreed within 0.05 eV on a centre and 1 point on a share nine times in ten, but another choice of orbitals often changes a share by 10 to 60% of itself, and typically moves a centre by 0.1 eV, or by 0.3 for an early metal's d and 0.7 for a metal's p."}, "notes": ["Our DFT code projects the states on free atoms' orbitals, made orthogonal by Löwdin's method, and our own script averages over energy, so counts and shares are approximate.", "A shell's centre is the mean energy of the middle 80% of its filled states, over all its element's atoms, and its marks are the means around their 10% and 90% points. Its count includes its share of the bonds, so a formally empty shell has one too.", "Energies are from the valence-band top, and states are counted down to −12 eV, or −17 for Pu 6d and S 3p. A shell may have gaps between its marks, so its centre is a mean and needn't be a level. Weight in a distant band can pull a mark far out, and the centre too.", "In reality the 5f states of Pu are much changed by spin–orbit coupling and by correlation, which are left out, so their figures are only a rough guide.", "The shares of the highest filled and the lowest empty state are means over any states that are degenerate with them. Those within 0.3 eV can differ, since a flatter band nearby can outweigh that state.", "The rest of the states lies in shells that aren't named, such as most elements' outer s, or in no orbital, as between the atoms. Most metals' empty p shells aren't projected on, so their neighbours' counts and shares take in part of that weight.", "The empty d shell of Ca is projected on for the shares, and not for the counts.", "The d shells of Ca and Pu are wide enough to take in part of the neighbours' states, so their weight in the filled states can be too high.", "The remaining notes are on the crystal's structure and ground state.", "A partly filled 5f shell has several states in r²SCAN, and a calculation can end in one that is up to 0.1 eV per atom above the lowest, with another gap and another ranking of the magnetic orders.", "r²SCAN puts the filled 5f levels of plutonium too high and the empty ones too low, so the real gap may be much wider than r²SCAN's.", "The ground state's two gaps alone don't show whether spin–orbit coupling has inverted the bands.", "r²SCAN can choose the wrong magnetic order, or give one to a crystal that really has none."], "caution": "The crystal's structure or ground state is in some doubt; see the notes after the results.", "structure": {"cell": {"a": 3.885, "b": 12.551, "c": 10.568}, "sites": [["Ca", "4c", 0, 0.2457, 0.25], ["Cu", "4c", 0, 0.5236, 0.25], ["Pu", "4a", 0, 0, 0], ["S", "4c", 0, 0.9149, 0.25], ["S", "8f", 0, 0.3584, 0.5826]], "relaxed_in": "r²SCAN", "starting_structure": "a calculated one from the Alexandria database"}, "values": {"filled_shells": {"Cu 3d": {"electrons_per_atom": 9.7, "centre_eV": -2.76, "lower_mark_eV": -4.4, "upper_mark_eV": -1.5}, "Pu 6d": {"electrons_per_atom": 2.2, "centre_eV": null, "lower_mark_eV": null, "upper_mark_eV": -1.8}, "Pu 5f": {"electrons_per_atom": 5.3, "centre_eV": -0.86, "lower_mark_eV": -2.4, "upper_mark_eV": -0.3}, "S 3p": {"electrons_per_atom": 4.8, "centre_eV": -3.67, "lower_mark_eV": -5.3, "upper_mark_eV": -1.6}}, "shares_within_0.3_eV_of_the_valence_band_top_percent": {"Pu 5f": 86, "S 3p": 8, "Cu 3d": 3, "Pu 6d": 1, "Ca 3d": 1, "the rest": 1}, "shares_within_0.3_eV_of_the_conduction_band_bottom_percent": {"Pu 5f": 83, "S 3p": 6, "Pu 6d": 4, "Ca 3d": 3, "Cu 3d": 2, "the rest": 2}, "shares_of_the_highest_filled_state_percent": {"Pu 5f": 43, "S 3p": 38, "Cu 3d": 13, "Ca 3d": 3, "the rest": 3}, "shares_of_the_lowest_empty_state_percent": {"Pu 5f": 83, "S 3p": 6, "Ca 3d": 3, "Cu 3d": 3, "Pu 6d": 1, "the rest": 4}, "other_spins_edge_below_the_valence_band_top_eV": 1.03, "other_spins_edge_above_the_conduction_band_bottom_eV": 0.66, "top_and_bottom_have_opposite_spins": false}, "ground_state": {"method": "r²SCAN", "program": "our DFT code", "energy_above_hull_meV_per_atom": 32, "magnetic_order": "ferromagnetic", "kind_of_order_is_decided_in_this_method": false}, "notes_on_the_results": {"notes": ["Part of Pu 6d lies far down, among the s bands, which pull its lower mark down to −13.4 eV, and can pull its centre too, which comes out at −5.53 eV, so neither is given as a value.", "The remaining notes are on the crystal's structure and ground state.", "The ground state's moments on plutonium are the spins alone, without the orbital moments that spin–orbit coupling brings. The real moments on plutonium, and their order, may be quite different, or they may vanish.", "The magnetic order is undecided, since the lowest states are too close to rank with confidence."]}, "run_times": {"this_property": ["Our DFT code, r²SCAN single point with density of states, 2 runs (12 atoms, 192 k-points, 1,350-point k-mesh for the density of states, spin-polarised): 2.1 to 2.4 min each on 16 vCPUs (Intel Xeon).", "Of these, the runs added for the analysis of the shells (methods run: r²SCAN) used 34 vCPU-minutes.", "Of these, the runs added for the analysis of the band edges (methods run: r²SCAN) used 38 vCPU-minutes.", "A calculation may also rest on runs that weren't added for it."]}}